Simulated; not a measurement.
{"formula": "Ac4Cu3GaO12", "space_group": "Im-3m", "property": "electric field gradients and quadrupole couplings", "method": {"name": "r²SCAN", "program": "dft", "known_error": "In our tests on 74 crystals, none a known magnet or with a U, 83 quadrupole couplings lay typically 10% from the measured ones, but small ones can be far off, and in four salts with nearly degenerate d orbitals Fe's Mössbauer splittings were mostly 1.6 to 3 times too large."}, "notes": ["The gradients are those of the magnetic state, whose order, uneven filling of the orbitals or slight distortion can give a site a gradient or an asymmetry that the structure's symmetry forbids.", "The values leave out spin–orbit coupling.", "The remaining notes are on the crystal's structure and ground state.", "Without a U, r²SCAN can turn an insulating oxide or halide with moments into a metal.", "r²SCAN can give a metal moments that are too large, or that the real one lacks, and can choose the wrong order."], "caution": "Some of these results are doubtful; see the notes after them.", "structure": {"cell": {"a": 7.849}, "sites": [["Cu", "6b", 0, 0.5, 0.5], ["Ga", "2a", 0, 0, 0], ["Ac", "8c", 0.25, 0.25, 0.25], ["O", "12d", 0.25, 0, 0.5], ["O", "12e", 0.2499, 0, 0]], "relaxed_in": "r²SCAN", "starting_structure": "a calculated one from the Alexandria database"}, "values": {"sites": null}, "ground_state": {"method": "r²SCAN", "program": "dft", "energy_above_hull_meV_per_atom": 20, "magnetic_order": "antiferromagnetic"}, "notes_on_the_results": {"notes": ["The gradients are for atoms at rest. Vzz is the tensor's principal value of largest size, in 10²¹ V/m², and η its asymmetry. C_Q is the size of eQVzz/h, for ⁶³Cu, which has spin 3/2 and Q = −220 mb (Stone, IAEA, INDC(NDS)-0833, 2021). A site's number counts its element's sites in the structure's order. None is given as a value, since a gradient at Cu didn't settle.", "The gradient at Cu didn't settle, since its Vzz of about +1.89 changes by 0.48 on a coarser mesh of k-points.", "Vzz at other sites: Ga 0 by symmetry, Ac +2.33, O1 +13.0, O2 +9.37.", "At another element's site that isn't called unsure, a coarser mesh of k-points may change the gradient by up to a quarter, or by 0.04 × 10²¹ V/m² where it is small."]}, "run_times": {"this_property": ["r²SCAN single point with electric field gradients, 2 runs (40 atoms, spin-polarised): 22 s (108 k-points) and 58 s (256 k-points) on 16 vCPUs (Intel Xeon)."]}}